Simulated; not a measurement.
{"formula": "C18N2S2Br2F10", "space_group": "P2_1/c", "property": "relaxed structure and formation energy", "method": {"name": "r²SCAN+rVV10", "program": "dft", "known_error": "On crystals of molecules or chains in our tests, it missed measured formation enthalpies by 0.07 eV per atom and volumes by 3% on average. Its competing phases and elements may have used any of our builds. Put on one zero, their energies agreed within 0.13 meV per atom in nine of ten, but about one magnetic run in fifty ended in another state."}, "notes": ["The hull is built from a list of measured and predicted phases of these elements, in the same method. Most of those were relaxed by a learned potential and then loosely by DFT, which in a few left the potential's cell as it was.", "The cohesive energy is relative to free atoms, and not to free molecules.", "A label such as C1 counts that element's sites, in the structure's order.", "Our list of phases has no other structure of this formula, so none was compared.", "In a crystal of molecules, the gap in r²SCAN+rVV10 was typically 35 to 45% narrower than by G₀W₀ in our tests."], "values": {"formation_energy_eV_per_atom": -0.445, "energy_above_hull_meV_per_atom": 312, "cohesive_energy_eV_per_atom": 5.34, "band_gap_eV": 2.24, "gap_is_direct": true, "least_direct_gap_eV": 2.24, "density_g_per_cm3": 2.36, "volume_Å3_per_atom": 13.61, "magnetic_order": "none", "dimensions_of_bonding": 0, "is_polar": false, "nearest_neighbours_Å": {"C–N": 1.31, "C–F": 1.33, "C–C": 1.38, "C–S": 1.72, "C–Br": 1.86}, "neighbours": {"C1": "1 N at 1.31 Å, 1 C at 1.44 Å (N–C–C 124°) and 1 S at 1.74 Å", "C2": "1 C at 1.38 Å, 1 S at 1.72 Å and 1 Br at 1.86 Å", "C3": "1 N at 1.36 Å and 2 C at 1.38 and 1.47 Å", "C4": "3 C (2 at 1.39 and 1 at 1.47 Å)", "C5, C6, C7, C8 and C9": "1 F at 1.33 Å and 2 C at 1.39 Å", "N": "2 C at 1.31 and 1.36 Å (112° apart)", "S": "2 C at 1.72 and 1.74 Å (88° apart)", "Br": "1 C at 1.86 Å", "F1, F2, F3, F4 and F5": "1 C at 1.33 Å"}, "lowest_mixture_of_other_formulas": [{"formula": "C", "share_of_atoms": 0.456}, {"formula": "CF4", "space_group": "C2/c", "share_of_atoms": 0.368, "formation_energy_eV_per_atom": -2.036, "structure_is_from": "the Materials Project"}, {"formula": "S2Br2", "space_group": "Aea2", "share_of_atoms": 0.118, "formation_energy_eV_per_atom": -0.05, "structure_is_from": "the Materials Project"}, {"formula": "N2", "space_group": "P4_2/mnm", "share_of_atoms": 0.059, "formation_energy_eV_per_atom": -0.047, "structure_is_from": "the Materials Project"}], "energy_above_that_mixture_meV_per_atom": 312}, "measured": ["The calculation began from the structure of COD 4507451 (doi:10.1021/cg3012298).", "Measured: volume 14.10 Å³/atom (110 K, diffraction)."], "structure": {"cell": {"a": 9.9, "b": 15.275, "c": 6.231, "beta": 100.77}, "sites": [["C", "4e", 0.0325, 0.0263, 0.0906], ["C", "4e", 0.0877, 0.1167, 0.4105], ["C", "4e", 0.1991, 0.089, 0.3245], ["C", "4e", 0.3442, 0.1073, 0.415], ["C", "4e", 0.3751, 0.6318, 0.9133], ["C", "4e", 0.4016, 0.0829, 0.628], ["C", "4e", 0.432, 0.1452, 0.2905], ["C", "4e", 0.4293, 0.6572, 0.1259], ["C", "4e", 0.4604, 0.5954, 0.7841], ["N", "4e", 0.1653, 0.0384, 0.1428], ["S", "4e", 0.0636, 0.5782, 0.2403], ["Br", "4e", 0.0893, 0.189, 0.6514], ["F", "4e", 0.2425, 0.6439, 0.8343], ["F", "4e", 0.3244, 0.0429, 0.7516], ["F", "4e", 0.3473, 0.6949, 0.2455], ["F", "4e", 0.3831, 0.1731, 0.0881], ["F", "4e", 0.4103, 0.5711, 0.5805]], "relaxed_in": "r²SCAN+rVV10", "before_relaxation": {"source": "a measured one from the Crystallography Open Database", "space_group": "P2_1/c", "cell": {"a": 9.943, "b": 15.722, "c": 6.25, "beta": 101.14}, "sites": [["C", "4e", 0.0325, 0.0265, 0.0913], ["C", "4e", 0.0859, 0.1168, 0.4035], ["C", "4e", 0.1966, 0.0891, 0.324], ["C", "4e", 0.3422, 0.107, 0.4164], ["C", "4e", 0.3794, 0.6323, 0.9108], ["C", "4e", 0.4007, 0.0823, 0.6268], ["C", "4e", 0.4283, 0.1454, 0.2952], ["C", "4e", 0.4338, 0.6579, 0.1204], ["C", "4e", 0.4627, 0.5953, 0.7845], ["N", "4e", 0.1644, 0.0375, 0.144], ["S", "4e", 0.0646, 0.5785, 0.2477], ["Br", "4e", 0.0857, 0.1883, 0.6416], ["F", "4e", 0.2464, 0.6446, 0.83], ["F", "4e", 0.3236, 0.0423, 0.7491], ["F", "4e", 0.3529, 0.6957, 0.24], ["F", "4e", 0.3783, 0.1734, 0.0927], ["F", "4e", 0.4114, 0.5709, 0.5808]]}}, "notes_on_the_results": {"notes": ["DFT reaches this structure both by itself and after a learned potential has taken the relaxation's first steps. No distortion of lower symmetry was looked for, except any that an order of spins or orbitals brings, so the crystal may be unstable against one.", "The strongest bonds, judged by their lengths, form separate C₁₈N₂S₂Br₂F₁₀ groups, and the shortest contact between those is F–F at 2.70 Å.", "The formation energy is relative to graphite, N₂ molecules, orthorhombic S₈, solid Br₂ and F₂ molecules.", "No moments survive from a start with parallel spins.", "The band gap is direct, at the zone-boundary point k = (0.5, 0, 0). The conduction bands are as low at Γ, to within 0.01 eV. Here k is in the reciprocal axes of the conventional cell."]}, "run_times": {"relaxation_and_ground_state": ["The learned potential PET-MAD, first guess at the structure, which DFT may not use (68 atoms): 26 s on 4 vCPUs (AMD EPYC).", "r²SCAN+rVV10 single point, 2 runs (68 atoms, 12 k-points, spin-polarised): 26 to 32 s each on 16 vCPUs (Intel Xeon).", "r²SCAN+rVV10 relaxation, 4 runs (68 atoms): from 19 s (12 k-points, 2 steps) to 54 s (12 k-points, 12 steps) on 16 vCPUs (Intel Xeon), summing to 2.2 min.", "r²SCAN+rVV10 single point with band energies, 2 runs (68 atoms, 12 k-points): 18 s (bands at 21 k-points) and 61 s (bands at 46 k-points) on 16 vCPUs (Intel Xeon).", "Together these used 73 vCPU-minutes."]}}